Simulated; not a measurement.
{"formula": "Bi2OSe2", "space_group": "P4/nmm", "property": "relaxed structure and formation energy", "method": {"name": "r²SCAN+rVV10", "program": "dft", "known_error": "On layered crystals in our tests, it missed measured formation enthalpies by 0.08 eV per atom and volumes by 1.9% on average. Its competing phases and elements may have used one too. Put on one zero, their energies agreed within 0.13 meV per atom in nine of ten, but about one magnetic run in fifty ended in another state."}, "notes": ["A learned potential took the relaxation's first steps, and DFT finished it. No distortion of lower symmetry was looked for, except any that an order of spins or orbitals brings, so the crystal may be unstable against one.", "The values with spin–orbit coupling rest on a further run, with no atom moved. All the others leave it out. In our tests on four compounds of Pb, formation energies lay 0.12 eV per atom below measured enthalpies on average without the coupling, and 0.03 below with it.", "The hull is built from a list of measured and predicted phases of these elements, in the same method. Most of those were relaxed by a learned potential and then loosely by DFT, which in a few left the potential's cell as it was.", "Without spin–orbit coupling, which lowers free atoms of Tl, Pb, Bi and Po, the cohesive energy is too high.", "A label such as Bi1 counts that element's sites, in the structure's order.", "The formation energy is relative to rhombohedral Bi, O₂ molecules and trigonal Se.", "Our list of phases has no other structure of this formula, so none was compared.", "The relaxed crystal is itself among the listed phases, one from the Materials Project.", "Its two gaps alone don't show whether spin–orbit coupling has inverted the bands.", "Without spin–orbit coupling, the gap in r²SCAN+rVV10 of a compound of Pb, Bi or Po can be far wider than the real one, as it is in PbTe and Bi₂Te₃.", "With spin–orbit coupling a gap in r²SCAN+rVV10 is usually too narrow, unless the bands are inverted, so it needn't be nearer the real one than the gap without."], "structure": {"origin_choice": 2, "cell": {"a": 4.04, "c": 14.621}, "sites": [["Bi", "2c", 0.25, 0.25, 0.0835], ["Bi", "2c", 0.25, 0.25, 0.6365], ["O", "2a", 0.75, 0.25, 0], ["Se", "2c", 0.25, 0.25, 0.3999], ["Se", "2c", 0.25, 0.25, 0.8168]], "relaxed_in": "r²SCAN+rVV10", "before_relaxation": {"source": "a calculated one from the Materials Project", "space_group": "P4/nmm", "origin_choice": 2, "cell": {"a": 4.072, "c": 14.992}, "sites": [["Bi", "2c", 0.25, 0.25, 0.0828], ["Bi", "2c", 0.25, 0.25, 0.6383], ["O", "2a", 0.75, 0.25, 0], ["Se", "2c", 0.25, 0.25, 0.4022], ["Se", "2c", 0.25, 0.25, 0.817]]}}, "values": {"formation_energy_eV_per_atom": -0.745, "energy_above_hull_meV_per_atom": 32, "cohesive_energy_eV_per_atom": 3.41, "band_gap_eV": 0.96, "gap_is_direct": true, "least_direct_gap_eV": 0.96, "density_g_per_cm3": 8.24, "volume_Å3_per_atom": 23.86, "magnetic_order": "none", "formation_energy_with_spin_orbit_eV_per_atom": -0.612, "band_gap_with_spin_orbit_eV": 0.38, "least_direct_gap_with_spin_orbit_eV": 0.38, "dimensions_of_bonding": 2, "is_polar": false, "nearest_neighbours_Å": {"Bi–O": 2.36, "Bi–Se": 2.64}, "neighbours": {"Bi1": "4 O at 2.36 Å and 4 Se at 3.21 Å", "Bi2": "6 Se (1 at 2.64, 4 at 2.91 and 1 at 3.46 Å)", "O": "4 Bi at 2.36 Å", "Se1": "5 Bi (4 at 2.91 and 1 at 3.46 Å)", "Se2": "5 Bi (1 at 2.64 and 4 at 3.21 Å)"}, "shortest_distances_of_other_pairs_Å": {"Bi–Bi": 3.76}, "lowest_mixture_of_other_formulas": [{"formula": "Bi2Se3", "space_group": "R-3m", "share_of_atoms": 0.5, "formation_energy_eV_per_atom": -0.439, "structure_is_from": "the Materials Project"}, {"formula": "Bi2O2Se", "space_group": "I4/mmm", "share_of_atoms": 0.5, "formation_energy_eV_per_atom": -1.115, "structure_is_from": "the Materials Project"}], "energy_above_that_mixture_meV_per_atom": 32}, "notes_on_the_results": {"notes": ["Through its 4 O and 4 Se, Bi1 shares faces with 4 Bi, edges with 4 Bi, and corners with 8 Bi. Through its 6 Se, Bi2 shares edges with 8 Bi, and corners with 8 Bi (Bi–Se–Bi 117 to 159°).", "The strongest bonds, judged by their lengths, form layers, and the shortest contact between those is Bi–Se at 3.46 Å.", "No moments survive from a start with parallel spins.", "The band gap is direct, at a point near k = (0.47, 0, 0.48). The conduction bands are as low at a point near k = (0.46, 0, 0), to within 0.01 eV. Here k is in the reciprocal axes of the conventional cell."]}, "run_times": {"relaxation_and_ground_state": ["r²SCAN+rVV10 single point, 2 runs (10 atoms): 7 s (32 k-points) and 8 s (36 k-points, spin-polarised) on 4 vCPUs (AMD EPYC).", "r²SCAN+rVV10 relaxation (10 atoms, 36 k-points, 8 steps): 19 s on 4 vCPUs (AMD EPYC).", "r²SCAN+rVV10 relaxation (10 atoms, 243 k-points, 2 steps): 7 s on 16 vCPUs (AMD EPYC).", "r²SCAN+rVV10 single point with band energies, 4 runs (10 atoms, 36 k-points): from 11 s (bands at 36 k-points) to 16 s (bands at 53 k-points) on 4 vCPUs (AMD EPYC), summing to 56 s.", "r²SCAN+rVV10+SOC single point with band energies, 2 runs (10 atoms, 32 k-points): 7 s (bands at 11 k-points) and 12 s (with a search for the band edges over many further k-points) on 16 vCPUs (AMD EPYC).", "Together these used 13 vCPU-minutes."]}}